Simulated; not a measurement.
{"formula": "TaP4", "space_group": "C2/c", "property": "band gap", "method": {"name": "HSE06, without phonons or spin–orbit coupling, but for the values that name the coupling", "program": "dft", "known_error": "In our tests HSE06 closed several narrow gaps, of up to 0.3 eV, and an optical one of 0.75 eV. A zero can also be false where the real crystal has a lower symmetry."}, "values": {"band_gap_eV": 0.0, "band_gap_with_spin_orbit_eV": 0.0}, "structure": {"cell": {"a": 5.391, "b": 11.426, "c": 6.008, "beta": 110.95}, "sites": [["Ta", "4e", 0, 0.0631, 0.25], ["P", "8f", 0.2198, 0.4071, 0.3168], ["P", "8f", 0.222, 0.273, 0.8123]], "relaxed_in": "r²SCAN", "starting_structure": "a calculated one from the Open Quantum Materials Database"}, "ground_state": {"method": "r²SCAN", "program": "dft", "energy_above_hull_meV_per_atom": 75, "band_gap_eV": 0.0, "band_gap_with_spin_orbit_eV": 0.0, "magnetic_order": "none"}, "notes_on_the_results": {"notes": ["When HSE06 is made self-consistent with spin–orbit coupling, there is still no gap."]}, "run_times": {"this_property": ["HSE06 single point with band energies (10 atoms, 5×5×5 k-mesh, bands at 7 k-points): 12 s on 16 vCPUs (AMD EPYC).", "r²SCAN+SOC single point with band energies (10 atoms, 180 k-points, with a search for the band edges over many further k-points): 6 s on 16 vCPUs (AMD EPYC).", "HSE06+SOC single point with band energies (10 atoms, 5×5×5 k-mesh, bands at 2 k-points): 5.0 min on 16 vCPUs (Intel Xeon).", "Together these used 85 vCPU-minutes."]}}